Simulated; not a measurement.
{"formula": "ZrNi4Rh", "space_group": "F-43m", "property": "Bader charges", "method": {"name": "r²SCAN, with Bader's analysis of the density", "program": "our DFT code", "known_error": "In our tests on over 100 crystals, our DFT code's and VASP's mean charges of an element differed by 0.01 e in the median, and by about 0.3 e at most, in perchlorates, where our DFT code's match a calculation with all the electrons."}, "notes": ["A Bader charge is not an oxidation state: in a salt it's usually smaller, and in an alloy it also counts how the atoms share the space.", "Our own script averages the atoms' charges, and gives any maximum of the density on a bond between two like atoms of a non-metal or metalloid to those atoms.", "Electrons between the atoms, as in an electride, count as an atom's unless the density has a maximum there."], "caution": "The crystal's structure or ground state is in some doubt; see the notes after the results.", "values": {"mean_charges_e": {"Zr": 1.74, "Ni": -0.28, "Rh": -0.61}, "mean_basin_volumes_Å3": {"Zr": 12.2, "Ni": 11.6, "Rh": 17.1}}, "structure": {"cell": {"a": 6.712}, "sites": [["Zr", "4a", 0, 0, 0], ["Ni", "16e", 0.6235, 0.6235, 0.6235], ["Rh", "4c", 0.25, 0.25, 0.25]], "relaxed_in": "r²SCAN", "starting_structure": "a calculated one from the Alexandria database"}, "ground_state": {"method": "r²SCAN", "program": "our DFT code", "energy_above_hull_meV_per_atom": 0, "magnetic_order": "ferromagnetic"}, "notes_on_the_results": {"notes": ["The remaining notes are on the crystal's structure and ground state.", "DFT often gives a metal weak moments that the real one lacks, so this one's may not be real.", "The ground state leaves out spin–orbit coupling, which is strong on Rh, and can change or remove the moments, and with them the order and any gap."]}, "run_times": {"this_property": ["Our DFT code, r²SCAN single point with Bader charges (6 atoms, 12×12×12 k-mesh, spin-polarised): 68 s on 4 vCPUs (AMD EPYC)."]}}